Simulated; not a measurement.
{"formula": "YAu3", "space_group": "Pmmn", "property": "Bader charges", "method": {"name": "r²SCAN, with Bader's analysis of the density", "program": "our DFT code", "known_error": "In our tests on over 100 crystals, our DFT code's and VASP's mean charges of an element differed by 0.01 e in the median, and by about 0.3 e at most, in perchlorates, where our DFT code's match a calculation with all the electrons."}, "notes": ["A Bader charge is not an oxidation state: in a salt it's usually smaller, and in an alloy it also counts how the atoms share the space.", "Our own script averages the atoms' charges, and gives any maximum of the density on a bond between two like atoms of a non-metal or metalloid to those atoms.", "Electrons between the atoms, as in an electride, count as an atom's unless the density has a maximum there.", "The values leave out spin–orbit coupling."], "caution": "The crystal's structure or ground state is in some doubt; see the notes after the results.", "values": {"mean_charges_e": {"Y": 1.85, "Au": -0.62}, "mean_basin_volumes_Å3": {"Y": 13.8, "Au": 21.8}}, "structure": {"origin_choice": 2, "cell": {"a": 5.027, "b": 6.168, "c": 5.114}, "sites": [["Y", "2a", 0.25, 0.25, 0.1551], ["Au", "2b", 0.25, 0.75, 0.1678], ["Au", "4e", 0.25, 0.5078, 0.6606]], "relaxed_in": "r²SCAN", "starting_structure": "a calculated one from the Materials Project"}, "ground_state": {"method": "r²SCAN", "program": "our DFT code", "energy_above_hull_meV_per_atom": 0, "magnetic_order": "none"}, "notes_on_the_results": {"notes": ["The remaining notes are on the crystal's structure and ground state.", "Learned potentials relaxed some other structures of this formula and put them higher, and DFT didn't calculate them, so one may still be lower."]}, "run_times": {"this_property": ["Our DFT code, r²SCAN single point with Bader charges (8 atoms, 560 k-points): 14 s on 4 vCPUs (AMD EPYC)."]}}